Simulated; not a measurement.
{"subject": "A step of wet etching: the Si–N bond of Si(NH₂)₃–NHSi(CH₃)₃, attacked in water by HF, with 3 further water molecules", "context": "The cluster is a free molecule that stands for one site of SiCN, with no lattice to hold it. The etchant is met in dilute HF. Clusters and etchants are crossed systematically, so this needn't be a workable etch, and one step's rate isn't a film's etch rate.", "cluster_smiles": "C[Si](C)(C)[NH:2][Si:1](N)(N)N", "etchant_smiles": "[FH:3]", "numbered_atoms": "1 is the centre, 2 leaves it, and 3 or an atom like it attacks. Protons on N, O, S and halogens are free to move, so the names are of the starting forms.", "total_charge": 0, "method": {"search": "A learned potential (OrbMol-v2), with a correction for the solvent that we fitted to DFT, searched at random for the complexes, intermediates and saddles, with protons passing directly or by way of the other molecules. It kept only paths on which the named etchant breaks the named bond, though a water may bind the centre too, and which leave the cluster's other bonds whole. So an attack by another of the molecules, on another bond or on a capping group may be faster. Most of that search ran on a quicker network that we taught to copy the potential, which then refined the lowest. All structures are closed shells, so no path by way of radicals, or of the solid's own electrons and holes, was searched.", "structures_and_vibrations": "B3LYP-D4 in PySCF, in a C-PCM continuum of water with SMD's radii (but at least 2 Å for metals), then converged the lowest candidates, followed each saddle downhill to both its ends by relaxations in short steps, and gave the vibrations, by differences of its forces. Its basis is def2-SVP on H to F, and def2-TZVP on heavier atoms without the main groups' f functions, with diffuse functions on N, chalcogens and halogens. Every structure, vibration and energy here is from DFT or beyond. ", "energies": "Final energies are single points by PySCF, in the def2-TZVPD basis with density fitting, in SMD's continuum of water at 25 °C, with SMD18's radii for Br and I and at least 2 Å for each metal. Elements past Kr have def2's scalar-relativistic core potentials, and there is no other relativity, no spin–orbit coupling and no counterpoise correction. The second continuum is C-PCM, with 1.2 times the van der Waals radii (1.32 Å for H, and at least 2.4 Å for metals) and no surface tensions. The values in a vacuum are on the same structures. There most ions with two or more negative charges don't bind their last electrons, which only the basis holds in. CCSD(T) is a composite estimate of its basis limit in a vacuum, with ωB97M-V's solvation energy added: Hartree–Fock in quadruple zeta, MP2's correlation extrapolated from triple and quadruple zeta (both by PySCF), and Psi4's DLPNO-CCSD(T) less its local MP2 in triple zeta, with its normal cut-offs, but for a tight one on pairs and looser ones on triples. The bases are jun-cc-pV(n+d)Z for H, B to F and Al to Cl, cc-pwCVnZ for the d block, and aug-cc-pwCVnZ less its highest diffuse shell for the heavier p block, with core potentials from Cu on. The d block's outer cores and the heavier p block's d shells are correlated, and other cores are frozen. On 14 small reactions of ours, the local approximation was 0.014 eV (0.6% of their mean size) from canonical CCSD(T) on average, and at most 0.04 eV (3%), and bound every complex a little too weakly.", "charges_and_bond_orders": "Charges, Wiberg's bond orders (both in intrinsic atomic orbitals) and frontier levels are ωB97M-V's in SMD. Atoms are numbered by their lines in that point's own structure, and angles are in degrees.", "free_energies": "A free energy adds to each method's energy the zero-point and thermal terms of a rigid rotor and harmonic oscillator, with Grimme's free-rotor entropy for soft modes, at 1 mol/L. Each state is the lowest arrangement that was found for it, with no symmetry number or entropy of conformers, so values are for one bond. Changes of conformer and of hydrogen bonds, the moves of protons away from an intermediate's centre or within the reactants' and products' complexes, and a metal's uptake of water are all taken to be fast.", "barriers_and_rates": "The barrier is the largest rise in free energy along the path, from the separate reactants, their complex, or any intermediate that is reached before that rise's top. B3LYP-D4, with estimated thermal terms, judges which minima off the path are so reached. But where such a minimum seemed deep enough to raise the barrier, and its way in lay within about 30 kJ/mol of that top, ωB97M-V at 25 °C settles it for all methods. Every method's barrier is along the path that is lowest by ωB97M-V, which needn't be its own lowest. Rates are Eyring's, with no tunnelling or recrossing. The continuum is that of pure water at 25 °C at every temperature, which is a rough stand-in for a hot or concentrated bath, and its own entropy is counted in the energy. Bringing molecules together costs a gas's entropy here, so a barrier from the separate reactants probably grows too fast with temperature, by roughly 15 kJ/mol in 100 K, and these rates give no reliable activation energy."}, "known_errors": "These calculations missed their check against measurements, in every method. On 31 measured rates of molecules in water, ωB97M-V's barriers are 13 kJ/mol (17%) off on average, which is over a hundredfold in rate. It orders 49 of 53 clearly different pairs of molecules' rates rightly, but its differences are about as far off as the measured ones are large. Against 19 etch rates of Si, Ge and their compounds, each taken as one site's barrier, it's 27 kJ/mol (30%) off, and orders only 16 of 21 clear pairs rightly, so it doesn't predict selectivities. Its 22 activation energies are 30 kJ/mol (51%) too low on average. No molecule tested an oxidation, fluoride's attack on Si, or any bond of Si or Ge but Si–O, and nothing tested HfO₂, ZrO₂, a low-k film or any III–V compound but AlN. For Si–N bonds, ωB97M-V's barriers are 38 kJ/mol (40%) too low on average against six etch rates of silicon nitride, and they wrongly make it faster than silica in dilute HF. In our own tests, three new searches in place of the one, with an earlier and less thorough way of following them up, moved 102 barriers by 4 kJ/mol (6%) on average, 13 of them by over 10, and by at most 26. Converging and vibrating the structures again in a triple-zeta basis on every atom moved 21 smaller cases' barriers by 1.2 kJ/mol (1.4%) on average, and by at most 4. The forces leave out the grid's response. Adding it, on a finer grid, moved 34 structures' free energies by 0.3 kJ/mol on average (0.4% of a typical barrier), and by at most 3.", "separate_reactants": {"about": "The zero of every level is the cluster alone at 1 mol/L, and the etchant together with its waters at 1 mol/L, each in the continuum.", "cluster": {"centre": "Si6", "centre's_charge": 1.73, "centre's_neighbours": [{"atoms": "Si6–N5", "group": "NH(Si), which leaves", "length_ang": 1.723, "bond_order": 0.77, "charge": -1.18, "hydrogen_bonds_accepted": 0}, {"atoms": "Si6–N7", "group": "NH₂", "length_ang": 1.727, "bond_order": 0.8, "charge": -1.05, "hydrogen_bonds_accepted": 0, "angle_from_the_leaving_atom": 104}, {"atoms": "Si6–N8", "group": "NH₂", "length_ang": 1.724, "bond_order": 0.79, "charge": -1.05, "hydrogen_bonds_accepted": 0, "angle_from_the_leaving_atom": 105}, {"atoms": "Si6–N9", "group": "NH₂", "length_ang": 1.725, "bond_order": 0.8, "charge": -1.06, "hydrogen_bonds_accepted": 0, "angle_from_the_leaving_atom": 121}], "highest_filled_eV": -9.007, "lowest_empty_eV": 0.826}, "etchant_with_its_waters": {"molecules": "HF + 3 H₂O", "highest_filled_eV": -11.694}}, "mechanism": "associative: the centre takes a new group, and the bond breaks afterwards", "lowest_path_found": [{"point": "the reactants' complex", "molecules": "Si₂C₃H₁₇N₄⁺ + F⁻ + 3 H₂O", "free_energy_at_25_C_kJ_per_mol": {"ωB97M-V": -5.9, "PBE0-D3(BJ)": -14.1, "r²SCAN-D4": -13.2, "LC-ωPBE-D3(BJ)": -14.5, "ωB97M-V in C-PCM": 9.3}, "energy_without_thermal_terms_by_ωB97M-V_kJ_per_mol": -67.2, "centre": "Si6", "centre's_charge": 1.76, "centre's_neighbours": [{"atoms": "Si6–N5", "group": "NH(Si), which leaves", "length_ang": 1.706, "bond_order": 0.83, "charge": -1.16, "hydrogen_bonds_accepted": 1}, {"atoms": "Si6–N7", "group": "NH₃", "length_ang": 1.839, "bond_order": 0.56, "charge": -0.81, "hydrogen_bonds_accepted": 0, "angle_from_the_leaving_atom": 102}, {"atoms": "Si6–N8", "group": "NH₂", "length_ang": 1.688, "bond_order": 0.88, "charge": -1.04, "hydrogen_bonds_accepted": 0, "angle_from_the_leaving_atom": 114}, {"atoms": "Si6–N9", "group": "NH₂", "length_ang": 1.711, "bond_order": 0.82, "charge": -1.02, "hydrogen_bonds_accepted": 1, "angle_from_the_leaving_atom": 119}]}, {"point": "saddle 1", "what": "Between the two ends of its descents, Si6–F10 forms.", "unstable_mode_per_cm": "137i", "that_mode_mostly_changes": ["Si6–F10"], "free_energy_at_25_C_kJ_per_mol": {"ωB97M-V": 6.3, "PBE0-D3(BJ)": 10.0, "r²SCAN-D4": 4.1, "LC-ωPBE-D3(BJ)": 5.8, "ωB97M-V in C-PCM": 21.6}, "energy_without_thermal_terms_by_ωB97M-V_kJ_per_mol": -56.6, "centre": "Si6", "centre's_charge": 1.74, "centre's_neighbours": [{"atoms": "Si6–N5", "group": "NH(Si), which leaves", "length_ang": 1.734, "bond_order": 0.77, "charge": -1.18, "hydrogen_bonds_accepted": 0}, {"atoms": "Si6–N7", "group": "NH₃", "length_ang": 1.877, "bond_order": 0.5, "charge": -0.77, "hydrogen_bonds_accepted": 0, "angle_from_the_leaving_atom": 100}, {"atoms": "Si6–N8", "group": "NH₂", "length_ang": 1.725, "bond_order": 0.8, "charge": -1.0, "hydrogen_bonds_accepted": 1, "angle_from_the_leaving_atom": 102}, {"atoms": "Si6–N9", "group": "NH₂", "length_ang": 1.7, "bond_order": 0.88, "charge": -1.03, "hydrogen_bonds_accepted": 0, "angle_from_the_leaving_atom": 102}, {"atoms": "Si6–F10", "group": "F", "length_ang": 2.249, "bond_order": 0.19, "charge": -0.67, "hydrogen_bonds_accepted": 2, "angle_from_the_leaving_atom": 175}]}, {"point": "intermediate 1", "what": "an adduct", "molecules": "Si₂C₃H₁₇N₄F + 3 H₂O", "free_energy_at_25_C_kJ_per_mol": {"ωB97M-V": -47.3, "PBE0-D3(BJ)": -47.0, "r²SCAN-D4": -51.5, "LC-ωPBE-D3(BJ)": -48.5, "ωB97M-V in C-PCM": -36.3}, "energy_without_thermal_terms_by_ωB97M-V_kJ_per_mol": -117.7, "centre": "Si6", "centre's_charge": 1.76, "centre's_neighbours": [{"atoms": "Si6–N5", "group": "NH(Si), which leaves", "length_ang": 1.731, "bond_order": 0.77, "charge": -1.17, "hydrogen_bonds_accepted": 0}, {"atoms": "Si6–N7", "group": "NH₂", "length_ang": 1.763, "bond_order": 0.72, "charge": -1.0, "hydrogen_bonds_accepted": 1, "angle_from_the_leaving_atom": 119}, {"atoms": "Si6–N8", "group": "NH₃", "length_ang": 2.027, "bond_order": 0.4, "charge": -0.78, "hydrogen_bonds_accepted": 0, "angle_from_the_leaving_atom": 89}, {"atoms": "Si6–N9", "group": "NH₂", "length_ang": 1.759, "bond_order": 0.73, "charge": -1.0, "hydrogen_bonds_accepted": 1, "angle_from_the_leaving_atom": 119}, {"atoms": "Si6–F10", "group": "F", "length_ang": 1.716, "bond_order": 0.48, "charge": -0.65, "hydrogen_bonds_accepted": 0, "angle_from_the_leaving_atom": 93}], "imaginary_modes_counted_as_real_per_cm": ["30i"]}, {"point": "saddle 2", "what": "Between the two ends of its descents, H32 moves from O11 to N5.", "unstable_mode_per_cm": "715i", "that_mode_mostly_changes": ["O11–H32", "N5–H32"], "free_energy_at_25_C_kJ_per_mol": {"ωB97M-V": -12.4, "PBE0-D3(BJ)": -19.5, "r²SCAN-D4": -27.2, "LC-ωPBE-D3(BJ)": -21.5, "ωB97M-V in C-PCM": 5.3}, "energy_without_thermal_terms_by_ωB97M-V_kJ_per_mol": -78.2, "note": "By ωB97M-V, with the thermal terms, it lies under a neighbouring minimum, and so is no barrier from that side.", "centre": "Si6", "centre's_charge": 1.77, "centre's_neighbours": [{"atoms": "Si6–N5", "group": "NH₂(Si), which leaves", "length_ang": 1.825, "bond_order": 0.59, "charge": -1.02, "hydrogen_bonds_accepted": 0}, {"atoms": "Si6–N7", "group": "NH₂", "length_ang": 1.74, "bond_order": 0.78, "charge": -1.01, "hydrogen_bonds_accepted": 1, "angle_from_the_leaving_atom": 113}, {"atoms": "Si6–N8", "group": "NH₃", "length_ang": 2.013, "bond_order": 0.41, "charge": -0.76, "hydrogen_bonds_accepted": 0, "angle_from_the_leaving_atom": 88}, {"atoms": "Si6–N9", "group": "NH₂", "length_ang": 1.71, "bond_order": 0.83, "charge": -1.03, "hydrogen_bonds_accepted": 0, "angle_from_the_leaving_atom": 119}, {"atoms": "Si6–F10", "group": "F", "length_ang": 1.709, "bond_order": 0.49, "charge": -0.65, "hydrogen_bonds_accepted": 0, "angle_from_the_leaving_atom": 91}], "other_changing_bonds": [{"atoms": "N5–H32", "length_ang": 1.209, "bond_order": 0.52}, {"atoms": "O11–H32", "length_ang": 1.327, "bond_order": 0.34}]}, {"point": "intermediate 2", "what": "an adduct", "molecules": "Si₂C₃H₁₈N₄F⁺ + OH⁻ + 2 H₂O", "free_energy_at_25_C_kJ_per_mol": {"ωB97M-V": -8.7, "PBE0-D3(BJ)": -13.7, "r²SCAN-D4": -20.6, "LC-ωPBE-D3(BJ)": -17.0, "ωB97M-V in C-PCM": 10.8}, "energy_without_thermal_terms_by_ωB97M-V_kJ_per_mol": -80.6, "centre": "Si6", "centre's_charge": 1.78, "centre's_neighbours": [{"atoms": "Si6–N5", "group": "NH₂(Si), which leaves", "length_ang": 1.849, "bond_order": 0.55, "charge": -0.97, "hydrogen_bonds_accepted": 0}, {"atoms": "Si6–N7", "group": "NH₂", "length_ang": 1.734, "bond_order": 0.79, "charge": -1.01, "hydrogen_bonds_accepted": 1, "angle_from_the_leaving_atom": 112}, {"atoms": "Si6–N8", "group": "NH₃", "length_ang": 2.002, "bond_order": 0.42, "charge": -0.76, "hydrogen_bonds_accepted": 0, "angle_from_the_leaving_atom": 87}, {"atoms": "Si6–N9", "group": "NH₂", "length_ang": 1.706, "bond_order": 0.84, "charge": -1.03, "hydrogen_bonds_accepted": 0, "angle_from_the_leaving_atom": 118}, {"atoms": "Si6–F10", "group": "F", "length_ang": 1.703, "bond_order": 0.5, "charge": -0.65, "hydrogen_bonds_accepted": 0, "angle_from_the_leaving_atom": 90}]}, {"point": "saddle 3", "what": "Between the two ends of its descents, H26 moves from N8 to O11.", "unstable_mode_per_cm": "1058i", "that_mode_mostly_changes": ["N8–H26", "O11–H26"], "free_energy_at_25_C_kJ_per_mol": {"ωB97M-V": 7.5, "PBE0-D3(BJ)": 0.5, "r²SCAN-D4": -7.7, "LC-ωPBE-D3(BJ)": 1.2, "ωB97M-V in C-PCM": 15.6}, "energy_without_thermal_terms_by_ωB97M-V_kJ_per_mol": -59.6, "centre": "Si6", "centre's_charge": 1.76, "centre's_neighbours": [{"atoms": "Si6–N5", "group": "NH₂(Si), which leaves", "length_ang": 1.883, "bond_order": 0.51, "charge": -0.94, "hydrogen_bonds_accepted": 0}, {"atoms": "Si6–N7", "group": "NH₂", "length_ang": 1.749, "bond_order": 0.77, "charge": -1.0, "hydrogen_bonds_accepted": 1, "angle_from_the_leaving_atom": 112}, {"atoms": "Si6–N8", "group": "NH₂", "length_ang": 1.892, "bond_order": 0.54, "charge": -0.9, "hydrogen_bonds_accepted": 1, "angle_from_the_leaving_atom": 88}, {"atoms": "Si6–N9", "group": "NH₂", "length_ang": 1.715, "bond_order": 0.84, "charge": -1.02, "hydrogen_bonds_accepted": 0, "angle_from_the_leaving_atom": 118}, {"atoms": "Si6–F10", "group": "F", "length_ang": 1.734, "bond_order": 0.46, "charge": -0.67, "hydrogen_bonds_accepted": 0, "angle_from_the_leaving_atom": 86}], "other_changing_bonds": [{"atoms": "N8–H26", "length_ang": 1.297, "bond_order": 0.44}, {"atoms": "O11–H26", "length_ang": 1.218, "bond_order": 0.43}]}, {"point": "intermediate 3", "what": "an adduct", "molecules": "Si₂C₃H₁₇N₄F + 3 H₂O", "free_energy_at_25_C_kJ_per_mol": {"ωB97M-V": -17.9, "PBE0-D3(BJ)": -19.4, "r²SCAN-D4": -22.8, "LC-ωPBE-D3(BJ)": -21.1, "ωB97M-V in C-PCM": -1.1}, "energy_without_thermal_terms_by_ωB97M-V_kJ_per_mol": -91.8, "centre": "Si6", "centre's_charge": 1.77, "centre's_neighbours": [{"atoms": "Si6–N5", "group": "NH₂(Si), which leaves", "length_ang": 2.056, "bond_order": 0.39, "charge": -0.93, "hydrogen_bonds_accepted": 0}, {"atoms": "Si6–N7", "group": "NH₂", "length_ang": 1.758, "bond_order": 0.74, "charge": -1.01, "hydrogen_bonds_accepted": 1, "angle_from_the_leaving_atom": 88}, {"atoms": "Si6–N8", "group": "NH₂", "length_ang": 1.754, "bond_order": 0.74, "charge": -1.0, "hydrogen_bonds_accepted": 1, "angle_from_the_leaving_atom": 89}, {"atoms": "Si6–N9", "group": "NH₂", "length_ang": 1.746, "bond_order": 0.76, "charge": -1.0, "hydrogen_bonds_accepted": 1, "angle_from_the_leaving_atom": 89}, {"atoms": "Si6–F10", "group": "F", "length_ang": 1.719, "bond_order": 0.48, "charge": -0.66, "hydrogen_bonds_accepted": 0, "angle_from_the_leaving_atom": 179}]}, {"point": "saddle 4", "what": "Between the two ends of its descents, Si6–N5 breaks.", "unstable_mode_per_cm": "62i", "that_mode_mostly_changes": ["N5–Si6"], "free_energy_at_25_C_kJ_per_mol": {"ωB97M-V": -15.5, "PBE0-D3(BJ)": -14.5, "r²SCAN-D4": -18.4, "LC-ωPBE-D3(BJ)": -12.5, "ωB97M-V in C-PCM": -2.3}, "energy_without_thermal_terms_by_ωB97M-V_kJ_per_mol": -74.7, "centre": "Si6", "centre's_charge": 1.84, "centre's_neighbours": [{"atoms": "Si6–N5", "group": "NH₂(Si), which leaves", "length_ang": 2.794, "bond_order": 0.11, "charge": -1.0, "hydrogen_bonds_accepted": 0}, {"atoms": "Si6–N7", "group": "NH₂", "length_ang": 1.732, "bond_order": 0.77, "charge": -1.01, "hydrogen_bonds_accepted": 1, "angle_from_the_leaving_atom": 80}, {"atoms": "Si6–N8", "group": "NH₂", "length_ang": 1.727, "bond_order": 0.77, "charge": -1.0, "hydrogen_bonds_accepted": 1, "angle_from_the_leaving_atom": 81}, {"atoms": "Si6–N9", "group": "NH₂", "length_ang": 1.723, "bond_order": 0.79, "charge": -1.01, "hydrogen_bonds_accepted": 1, "angle_from_the_leaving_atom": 80}, {"atoms": "Si6–F10", "group": "F", "length_ang": 1.645, "bond_order": 0.58, "charge": -0.61, "hydrogen_bonds_accepted": 0, "angle_from_the_leaving_atom": 178}]}, {"point": "the products' complex", "molecules": "SiH₈N₃OF + SiC₃H₁₁N + 2 H₂O", "free_energy_at_25_C_kJ_per_mol": {"ωB97M-V": -75.2, "PBE0-D3(BJ)": -75.9, "r²SCAN-D4": -83.1, "LC-ωPBE-D3(BJ)": -76.4, "ωB97M-V in C-PCM": -66.2}, "energy_without_thermal_terms_by_ωB97M-V_kJ_per_mol": -147.5, "centre": "Si6", "centre's_charge": 1.82, "centre's_neighbours": [{"atoms": "Si6–N5", "group": "NH₂(Si), which leaves", "length_ang": 4.097, "bond_order": 0, "charge": -1.01, "hydrogen_bonds_accepted": 1}, {"atoms": "Si6–N7", "group": "NH₂", "length_ang": 1.754, "bond_order": 0.73, "charge": -1.0, "hydrogen_bonds_accepted": 1}, {"atoms": "Si6–N8", "group": "NH₃", "length_ang": 1.968, "bond_order": 0.43, "charge": -0.78, "hydrogen_bonds_accepted": 0}, {"atoms": "Si6–N9", "group": "NH₂", "length_ang": 1.747, "bond_order": 0.75, "charge": -1.02, "hydrogen_bonds_accepted": 1}, {"atoms": "Si6–F10", "group": "F", "length_ang": 1.722, "bond_order": 0.49, "charge": -0.66, "hydrogen_bonds_accepted": 0}, {"atoms": "Si6–O13", "group": "OH", "length_ang": 1.686, "bond_order": 0.69, "charge": -0.93, "hydrogen_bonds_accepted": 0}]}], "net_reaction": {"about": "That bond's reaction with the neutral reagent, between separate molecules in the continuum with no explicit water, each at 1 mol/L but for water, which is pure. Against eight measured equilibria, ωB97M-V's net reactions are 28 kJ/mol (109%) too favourable for the four in which HF replaces a borate's OH, and 6 (47%) off on average for the rest. Against the NBS tables (Wagman et al., J. Phys. Chem. Ref. Data 11, Suppl. 2, 1982), ωB97M-V in SMD hydrates a lone HF 14 kJ/mol (43%) too weakly, and a water 4 kJ/mol (16%) too strongly, which by itself makes the side with HF too high.", "smiles": "C[Si](C)(C)N[Si](N)(N)N + F >> C[Si](C)(C)N + N[Si](N)(N)F", "free_energy_at_25_C_kJ_per_mol": {"ωB97M-V": -88.1, "PBE0-D3(BJ)": -83.1, "r²SCAN-D4": -92.2, "LC-ωPBE-D3(BJ)": -83.0, "CCSD(T)": -85.9, "ωB97M-V in C-PCM": -90.5}, "energy_without_thermal_terms_by_ωB97M-V_kJ_per_mol": -71.6}, "other_saddles_or_held_points": {"about": "These are the structures' own B3LYP-D4 energies, with no thermal terms, above the reactants' complex. None is on the paths above.", "list": [{"between": ["an adduct", "an adduct"], "is_a_saddle": true, "energy_kJ_per_mol": 10.0, "changing_bonds_ang": ["N–H 1.24", "O–H 1.29"]}, {"between": ["an adduct", "an adduct"], "is_a_saddle": true, "energy_kJ_per_mol": 10.2, "changing_bonds_ang": ["N–H 1.28", "O–H 1.23"]}, {"between": ["the products' complex", "an adduct"], "is_a_saddle": true, "energy_kJ_per_mol": 17.6, "changing_bonds_ang": ["N–Si 2.72"]}, {"between": ["an adduct", "an adduct"], "is_a_saddle": true, "energy_kJ_per_mol": 21.6, "changing_bonds_ang": ["Si–F 2.40"]}, {"between": ["intermediate 3", "intermediate 1"], "is_a_saddle": true, "energy_kJ_per_mol": 34.5, "changing_bonds_ang": ["N–H 1.25", "O–H 1.27", "O–H 1.82"]}, {"between": ["an adduct", "an adduct"], "is_a_saddle": true, "energy_kJ_per_mol": 38.1, "changing_bonds_ang": ["N–H 1.37", "F–H 1.18", "O–H 1.16", "O–H 1.17"]}, {"between": ["an adduct", "an adduct"], "is_a_saddle": true, "energy_kJ_per_mol": 46.2, "changing_bonds_ang": ["N–H 1.20", "O–H 1.34"]}, {"between": ["the reactants' complex", "intermediate 3"], "is_a_saddle": true, "energy_kJ_per_mol": 46.4, "changing_bonds_ang": ["Si–F 2.34"]}, {"between": ["an adduct", "an adduct"], "is_a_saddle": true, "energy_kJ_per_mol": 50.3, "changing_bonds_ang": ["N–H 1.26", "O–H 1.25", "O–H 1.72"]}, {"between": ["the reactants' complex", "an adduct"], "is_a_saddle": true, "energy_kJ_per_mol": 55.0, "changing_bonds_ang": ["Si–O 2.33"]}, {"between": ["the reactants' complex", "an adduct"], "is_a_saddle": true, "energy_kJ_per_mol": 60.0, "changing_bonds_ang": ["Si–O 2.42", "F–H 1.44", "O–H 1.03"]}]}, "starts_in_the_search": 9648, "series": ["Si(NH₂)₃ bound to N, in which what changes is the group that leaves", "Si(NH₂)₃–NHSi(CH₃)₃ with each etchant"], "structures_ang": {"the separate cluster": ["C 1.235 0.379 2.155", "Si -0.045 -0.573 1.170", "C -0.104 -2.341 1.786", "C -1.716 0.245 1.397", "N 0.370 -0.636 -0.523", "Si 0.193 0.530 -1.779", "N 1.139 -0.093 -3.084", "N 0.550 2.041 -1.030", "N -1.343 0.819 -2.511", "H 0.979 0.383 3.228", "H 2.234 -0.076 2.045", "H 1.301 1.427 1.822", "H -0.340 -2.372 2.862", "H -0.872 -2.925 1.252", "H 0.867 -2.844 1.640", "H -1.987 0.292 2.465", "H -1.710 1.275 1.005", "H -2.504 -0.315 0.868", "H 0.616 -1.569 -0.855", "H 1.123 0.389 -3.980", "H 2.072 -0.453 -2.896", "H 0.415 2.905 -1.552", "H 1.350 2.121 -0.409", "H -2.069 1.285 -1.971", "H -1.752 0.103 -3.107"], "the reactants' complex": ["C 1.083 -0.331 3.671", "Si 0.046 0.611 2.434", "C 0.943 2.144 1.858", "C -1.616 1.026 3.176", "N -0.248 -0.389 1.006", "Si 0.769 -0.596 -0.348", "N -0.150 -1.836 -1.348", "N 2.324 -1.118 0.051", "N 0.927 0.696 -1.459", "F -2.275 -0.784 -2.424", "O -2.614 0.937 -0.452", "O 1.390 -0.417 -4.120", "O -1.331 -0.323 -4.785", "H 0.578 -1.263 3.977", "H 1.260 0.271 4.578", "H 2.062 -0.599 3.242", "H 1.130 2.812 2.715", "H 0.349 2.699 1.114", "H 1.918 1.899 1.407", "H -2.175 0.108 3.420", "H -2.228 1.624 2.481", "H -1.491 1.603 4.107", "H -0.869 -1.179 1.199", "H -1.046 -1.431 -1.785", "H 0.422 -2.176 -2.131", "H 3.076 -1.190 -0.630", "H 2.505 -1.669 0.886", "H 0.077 1.177 -1.755", "H 1.653 1.385 -1.268", "H -1.652 -1.026 -5.369", "H -1.891 0.630 0.128", "H -0.423 -2.665 -0.807", "H 0.452 -0.421 -4.420", "H 1.338 -0.022 -3.220", "H -1.741 -0.512 -3.893", "H -2.551 0.326 -1.231"], "saddle 1": ["C -1.091 1.972 1.795", "Si 0.415 2.280 0.723", "C 1.945 1.864 1.724", "C 0.482 4.078 0.209", "N 0.327 1.348 -0.748", "Si 0.026 -0.325 -1.088", "N -1.786 -0.437 -0.614", "N 0.928 -1.112 0.154", "N 0.199 -0.384 -2.778", "F -0.541 -2.467 -1.473", "O 1.500 -3.867 -2.347", "O -1.697 -3.885 0.382", "O -1.101 -1.769 2.118", "H -2.018 2.233 1.258", "H -1.047 2.579 2.715", "H -1.159 0.914 2.095", "H 2.034 2.556 2.579", "H 1.909 0.841 2.132", "H 2.860 1.958 1.115", "H 0.528 4.735 1.093", "H -0.411 4.359 -0.375", "H 1.371 4.282 -0.410", "H 0.244 1.945 -1.572", "H -2.262 0.465 -0.717", "H -2.282 -1.135 -1.176", "H 1.115 -2.106 0.047", "H 1.762 -0.626 0.476", "H 0.660 0.366 -3.284", "H 0.116 -1.242 -3.311", "H -1.354 -2.592 1.643", "H 2.211 -3.224 -2.486", "H 0.734 -3.325 -2.025", "H -1.180 -4.693 0.510", "H -1.238 -3.393 -0.353", "H -1.890 -0.726 0.372", "H -0.308 -1.466 1.616"], "intermediate 1": ["C 2.079 -1.967 0.430", "Si 0.960 -0.805 1.388", "C 2.032 0.367 2.389", "C -0.101 -1.804 2.568", "N 0.007 0.207 0.340", "Si -1.183 -0.193 -0.852", "N -0.675 -0.413 -2.526", "N -1.376 1.785 -1.254", "N -2.882 -0.192 -0.396", "F -1.044 -1.874 -0.537", "O 1.384 2.779 -1.784", "O 1.993 0.271 -2.717", "O -3.011 0.743 2.248", "H 2.808 -1.400 -0.173", "H 1.502 -2.613 -0.249", "H 2.648 -2.616 1.117", "H 2.687 -0.193 3.077", "H 2.675 0.978 1.734", "H 1.415 1.053 2.994", "H 0.531 -2.419 3.232", "H -0.711 -1.141 3.203", "H -0.782 -2.477 2.025", "H 0.236 1.192 0.446", "H -0.764 -1.368 -2.874", "H -1.050 0.219 -3.232", "H -0.471 2.214 -1.511", "H -2.029 1.981 -2.019", "H -3.328 -1.108 -0.382", "H -3.511 0.467 -0.854", "H -2.129 0.601 2.621", "H 1.692 1.908 -2.139", "H 1.537 3.411 -2.502", "H 1.041 -0.044 -2.628", "H 2.488 -0.237 -2.057", "H -2.943 0.390 1.315", "H -1.725 2.300 -0.441"], "saddle 2": ["C -0.306 -0.362 -3.161", "Si -0.940 0.236 -1.515", "C -2.775 -0.065 -1.375", "C -0.529 2.026 -1.208", "N -0.196 -0.745 -0.186", "Si 1.615 -0.863 0.008", "N 2.097 -1.856 1.354", "N 1.507 0.681 1.295", "N 2.608 0.106 -0.991", "F 1.678 -2.186 -1.072", "O -1.396 -0.117 1.958", "O -1.123 2.376 2.816", "O -0.249 -2.335 3.002", "H -0.826 0.171 -3.975", "H -0.497 -1.440 -3.287", "H 0.774 -0.187 -3.270", "H -3.312 0.479 -2.169", "H -3.164 0.277 -0.403", "H -3.009 -1.138 -1.481", "H 0.549 2.224 -1.303", "H -1.055 2.652 -1.947", "H -0.858 2.343 -0.205", "H -0.523 -1.709 -0.331", "H 2.603 -1.440 2.133", "H 2.518 -2.754 1.120", "H 0.904 0.476 2.097", "H 2.429 0.920 1.672", "H 2.874 1.068 -0.810", "H 2.949 -0.231 -1.885", "H 0.564 -2.287 2.445", "H -2.337 -0.252 1.773", "H -0.768 -0.426 0.830", "H -1.233 1.438 2.468", "H -0.955 2.912 2.027", "H -0.754 -1.532 2.701", "H 1.137 1.540 0.877"], "intermediate 2": ["C -0.295 -0.371 -3.169", "Si -0.958 0.232 -1.542", "C -2.782 -0.107 -1.385", "C -0.563 2.017 -1.205", "N -0.193 -0.759 -0.205", "Si 1.642 -0.859 -0.003", "N 2.107 -1.880 1.319", "N 1.488 0.650 1.303", "N 2.607 0.141 -0.992", "F 1.683 -2.148 -1.115", "O -1.373 -0.036 2.073", "O -1.094 2.453 2.831", "O -0.291 -2.309 2.962", "H -0.816 0.148 -3.991", "H -0.467 -1.453 -3.287", "H 0.783 -0.176 -3.267", "H -3.337 0.444 -2.162", "H -3.163 0.209 -0.402", "H -2.997 -1.181 -1.511", "H 0.514 2.224 -1.300", "H -1.096 2.650 -1.933", "H -0.891 2.313 -0.196", "H -0.511 -1.726 -0.348", "H 2.597 -1.489 2.121", "H 2.507 -2.785 1.080", "H 0.790 0.464 2.032", "H 2.378 0.830 1.778", "H 2.908 1.084 -0.767", "H 2.987 -0.191 -1.872", "H 0.523 -2.292 2.411", "H -2.320 -0.166 1.918", "H -0.688 -0.455 0.722", "H -1.213 1.493 2.520", "H -0.924 2.955 2.021", "H -0.755 -1.462 2.687", "H 1.213 1.538 0.873"], "saddle 3": ["C 2.261 -2.029 -0.087", "Si 1.085 -1.123 1.028", "C 1.981 -0.225 2.392", "C -0.280 -2.190 1.700", "N 0.298 0.205 0.047", "Si -0.732 -0.167 -1.485", "N -1.273 1.296 -2.275", "N -2.265 -0.166 -0.376", "N -0.934 -1.808 -1.940", "F 0.757 -0.093 -2.369", "O -1.915 1.694 1.268", "O 1.986 2.620 -0.338", "O -0.650 3.399 -0.444", "H 1.732 -2.551 -0.897", "H 2.821 -2.776 0.500", "H 2.989 -1.334 -0.536", "H 1.280 0.370 3.000", "H 2.482 -0.946 3.057", "H 2.747 0.454 1.984", "H 0.146 -2.946 2.380", "H -1.003 -1.588 2.273", "H -0.819 -2.716 0.898", "H 1.042 0.866 -0.234", "H -2.273 1.477 -2.340", "H -0.825 1.536 -3.157", "H -2.183 0.786 0.502", "H -3.132 -0.065 -0.910", "H -0.295 -2.287 -2.566", "H -1.733 -2.374 -1.677", "H -0.849 2.747 -1.166", "H -2.147 1.435 2.170", "H -0.296 0.761 0.693", "H 1.074 3.004 -0.372", "H 2.367 2.810 -1.209", "H -1.071 2.959 0.334", "H -2.373 -1.035 0.153"], "intermediate 3": ["C -0.869 -2.174 -0.600", "Si 0.322 -1.724 0.751", "C 2.089 -2.082 0.291", "C -0.129 -2.575 2.348", "N 0.201 0.063 1.123", "Si 0.172 1.670 -0.160", "N 0.102 2.705 1.259", "N -1.353 1.096 -0.808", "N 1.686 1.120 -0.835", "F 0.129 3.020 -1.224", "O 1.415 -0.434 -3.210", "O -2.586 2.739 2.088", "O -1.346 0.060 -3.399", "H -0.832 -3.267 -0.742", "H -1.904 -1.903 -0.340", "H -0.607 -1.695 -1.553", "H 2.243 -3.174 0.293", "H 2.345 -1.706 -0.710", "H 2.789 -1.644 1.022", "H -0.080 -3.669 2.223", "H 0.562 -2.293 3.160", "H -1.153 -2.314 2.662", "H -0.639 0.199 1.698", "H 0.346 3.680 1.084", "H 0.568 2.408 2.116", "H -1.899 0.434 -0.261", "H -1.971 1.860 -1.082", "H 2.231 1.854 -1.286", "H -1.629 2.750 1.804", "H 2.309 0.566 -0.253", "H 0.970 0.261 1.777", "H 1.519 0.069 -2.362", "H 0.459 -0.325 -3.406", "H -2.591 3.174 2.953", "H -1.540 0.829 -3.956", "H -1.328 0.419 -2.464"], "saddle 4": ["C -0.824 -2.321 -0.404", "Si 0.396 -1.942 0.959", "C 2.158 -2.194 0.391", "C 0.044 -3.037 2.437", "N 0.222 -0.235 1.385", "Si 0.120 1.962 -0.339", "N 0.012 2.765 1.191", "N -1.318 1.153 -0.851", "N 1.587 1.227 -0.862", "F 0.079 3.281 -1.321", "O 1.270 -0.438 -3.178", "O -2.718 3.418 1.610", "O -1.397 0.406 -3.551", "H -0.808 -3.398 -0.638", "H -1.854 -2.062 -0.103", "H -0.584 -1.769 -1.325", "H 2.347 -3.265 0.213", "H 2.370 -1.655 -0.545", "H 2.874 -1.851 1.157", "H 0.144 -4.103 2.172", "H 0.744 -2.825 3.263", "H -0.981 -2.876 2.812", "H -0.668 -0.029 1.846", "H 0.514 3.655 1.237", "H 0.229 2.232 2.031", "H -1.512 0.252 -0.421", "H -2.158 1.728 -0.759", "H 2.268 1.887 -1.243", "H -1.753 3.226 1.480", "H 2.058 0.612 -0.203", "H 0.954 0.080 2.027", "H 1.395 0.106 -2.362", "H 0.352 -0.216 -3.446", "H -2.739 4.288 2.036", "H -1.447 1.210 -4.088", "H -1.376 0.727 -2.606"], "the products' complex": ["C 0.775 -0.174 3.394", "Si -0.636 -0.959 2.452", "C -1.687 0.329 1.597", "C -1.695 -1.978 3.613", "N 0.101 -1.923 1.183", "Si 1.069 -0.229 -2.420", "N -0.640 -0.144 -2.038", "N 1.473 0.072 -0.517", "N 1.976 1.213 -2.810", "F 0.718 -0.503 -4.084", "O 0.526 3.633 -2.376", "O -1.901 2.339 -1.829", "O 1.872 -1.702 -2.247", "H 0.397 0.458 4.214", "H 1.391 0.458 2.732", "H 1.431 -0.943 3.837", "H -2.444 -0.146 0.950", "H -1.072 0.992 0.968", "H -2.219 0.952 2.334", "H -2.144 -1.344 4.397", "H -1.097 -2.760 4.110", "H -2.515 -2.473 3.067", "H -1.437 1.458 -1.936", "H 2.263 1.309 -3.783", "H -1.248 -0.573 -2.734", "H 2.479 0.052 -0.332", "H 1.040 -0.662 0.091", "H 2.755 1.475 -2.207", "H 1.028 2.794 -2.544", "H -0.935 -0.462 -1.116", "H 0.797 -2.606 1.487", "H 1.892 -2.225 -3.061", "H -0.541 -2.397 0.546", "H -2.521 2.385 -2.572", "H -0.381 3.308 -2.183", "H 1.131 0.977 -0.181"]}, "run_times": ["search by a learned potential (OrbMol-v2) plus a model of solvation (36 atoms): 681 s on 32 vCPUs (AMD EPYC).", "convergence of saddles, with the descents to their ends, by B3LYP-D4 in C-PCM water, in PySCF, 14 runs (36 atoms): 329 to 2,008 s each on 16 vCPUs (AMD EPYC).", "relaxation of the lowest candidates by B3LYP-D4 in C-PCM water, in PySCF, 5 runs (36 atoms): 512 to 1,317 s each on 16 vCPUs (AMD EPYC, Intel Xeon).", "vibrations by B3LYP-D4 in C-PCM water, in PySCF, 9 runs (36 atoms): 908 to 1,463 s each on 32 vCPUs (AMD EPYC, Intel Xeon).", "def2-TZVPD single points in PySCF, in four functionals in SMD water, and in ωB97M-V also in C-PCM and a vacuum, 11 runs (36 atoms): 679 to 1,050 s each on 8 vCPUs (AMD EPYC, Intel Xeon).", "search by a learned potential (OrbMol-v2) plus a model of solvation, 4 runs (11 to 25 atoms): 29 to 501 s each on 16 vCPUs (AMD EPYC).", "relaxation of the lowest candidates by B3LYP-D4 in C-PCM water, in PySCF (25 atoms): 354 s on 8 vCPUs (AMD EPYC).", "vibrations by B3LYP-D4 in C-PCM water, in PySCF (25 atoms): 541 s on 16 vCPUs (Intel Xeon).", "relaxation of the lowest candidates by B3LYP-D4 in C-PCM water, in PySCF, 4 runs (2 to 16 atoms): 12 to 117 s each on 4 vCPUs (AMD EPYC).", "vibrations by B3LYP-D4 in C-PCM water, in PySCF, 4 runs (2 to 16 atoms): 7 to 258 s each on 4 vCPUs (AMD EPYC).", "search by a learned potential (OrbMol-v2) plus a model of solvation (2 atoms): 11 s on 4 vCPUs (AMD EPYC).", "def2-TZVPD single points in PySCF, in four functionals in SMD water, and in ωB97M-V also in C-PCM and a vacuum, 5 runs (2 to 25 atoms): 11 to 712 s each on 4 vCPUs (AMD EPYC)."]}